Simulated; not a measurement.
{"formula": "Sr5Ge2N6", "space_group": "C2/c", "property": "Seebeck coefficient against doping and temperature", "of": {"carriers": "holes"}, "method": {"name": "Boltzmann equation at a constant relaxation time, on r²SCAN's bands with spin–orbit coupling", "program": "The DFT code and BoltzTraP2 26.3.1", "known_error": "In our only tests with gaps over 1 eV in r²SCAN, on three oxides and TiCoSb, whose gaps reach 2.2 eV, it fell short of all 14 measured coefficients, typically by a third. Our checks add no k-points between the lines that a note describes, so a value can occasionally be off by several times what they show, above all where many bands cross near an edge, as in a supercell."}, "notes": ["Each mass is that of one parabolic band with as many holes and the same conductivity or Seebeck coefficient.", "The values without an axis are for grains of all orientations side by side. In so low a symmetry the axes are the conductivity's principal ones, which are found anew at each doping and temperature.", "While one sign of carrier conducts, the coefficient depends on how the relaxation time changes with energy, and not on its length. The second set of values has scattering in proportion to the density of states, which in doped crystals missed measurements by more, nearly always falling short, and sometimes had the wrong sign.", "The highest power factor is sought among the dopings of 10¹⁷ to 10²¹ per cm³ that give the coefficient the carriers' own sign, and leave the Fermi level within 0.5 eV of the gap.", "Doping only moves the Fermi level in the static crystal's bands, which is crude at 10²¹ per cm³. Phonon drag and polarons are left out, and whether the crystal can be so doped or so heated isn't calculated.", "The remaining notes are on the crystal's structure and ground state.", "The gap in r²SCAN is typically 20 to 30% too narrow, by our tests."], "structure": {"cell": {"a": 10.381, "b": 6.556, "c": 13.561, "beta": 100.17}, "sites": [["Sr", "4e", 0, 0.1215, 0.25], ["Sr", "8f", 0.0581, 0.2344, 0.9968], ["Sr", "8f", 0.1553, 0.4122, 0.7155], ["Ge", "8f", 0.223, 0.3746, 0.4239], ["N", "8f", 0.0564, 0.4613, 0.373], ["N", "8f", 0.1484, 0.0435, 0.6483], ["N", "8f", 0.2169, 0.0744, 0.4364]], "relaxed_in": "r²SCAN", "starting_structure": "a calculated one from the Materials Project"}, "values": {"net_doping_per_cm3": [1e+18, 1e+19, 1e+20, 1e+21], "seebeck_coefficient_microvolt_per_K": {"300 K": [608, 410, 217, 74], "600 K": [697, 499, 303, 122], "900 K": [748, 550, 353, 162]}, "seebeck_coefficient_with_scattering_by_density_of_states_microvolt_per_K": {"300 K": [562, 364, 170, 5], "600 K": [638, 439, 242, 56], "900 K": [688, 491, 293, 100]}, "seebeck_coefficient_by_axis_microvolt_per_K": {"best conducting": {"300 K": [599, 401, 208, 60], "600 K": [683, 485, 288, 107], "900 K": [731, 533, 335, 144]}, "second": {"300 K": [625, 428, 236, 101], "600 K": [725, 526, 330, 148], "900 K": [775, 577, 380, 188]}, "third": {"300 K": [633, 435, 240, 84], "600 K": [717, 519, 322, 137], "900 K": [768, 570, 373, 182]}}, "conductivity_over_relaxation_time_1e18_per_ohm_m_s": {"300 K": [0.015, 0.15, 1.4, 10], "600 K": [0.01, 0.1, 1.0, 7.7], "900 K": [0.007, 0.07, 0.68, 5.6]}, "conductivity_over_relaxation_time_by_axis_1e18_per_ohm_m_s": {"best conducting": {"300 K": [0.031, 0.31, 3.0, 19], "600 K": [0.02, 0.2, 1.9, 14], "900 K": [0.012, 0.12, 1.2, 9.4]}, "second": {"300 K": [0.0093, 0.093, 0.92, 8.6], "600 K": [0.0079, 0.078, 0.78, 6.8], "900 K": [0.006, 0.06, 0.59, 5.3]}, "third": {"300 K": [0.0042, 0.042, 0.42, 3.9], "600 K": [0.0035, 0.035, 0.34, 2.9], "900 K": [0.0026, 0.026, 0.25, 2.2]}}, "undoped_seebeck_coefficient_microvolt_per_K": {"900 K": -894}, "undoped_seebeck_coefficient_with_scattering_by_density_of_states_microvolt_per_K": {"900 K": -1027}, "undoped_seebeck_coefficient_by_axis_microvolt_per_K": {"best conducting": {"900 K": -1026}, "second": {"900 K": -805}, "third": {"900 K": -829}}, "undoped_conductivity_over_relaxation_time_1e18_per_ohm_m_s": {"900 K": 7.9e-05}, "undoped_conductivity_over_relaxation_time_by_axis_1e18_per_ohm_m_s": {"best conducting": {"900 K": 8.7e-05}, "second": {"900 K": 7.6e-05}, "third": {"900 K": 7.3e-05}}, "undoped_carriers_of_each_sign_per_cm3": {"900 K": 900000000000000.0}, "fermi_level_below_the_valence_band_top_eV": {"300 K": [-0.12, -0.06, 0.0, 0.11], "600 K": [-0.31, -0.19, -0.07, 0.08], "900 K": [-0.53, -0.35, -0.17, 0.03]}, "conductivity_mass_in_electron_masses": {"300 K": [1.9, 1.9, 2.0, 2.7], "600 K": [2.7, 2.7, 2.8, 3.6], "900 K": [4.0, 4.0, 4.1, 5.0]}, "seebeck_mass_in_electron_masses": {"300 K": [2.4, 2.4, 2.4, 2.6], "600 K": [2.4, 2.4, 2.4, 2.3], "900 K": [2.4, 2.4, 2.4, 2.3]}, "highest_power_factor_over_relaxation_time_1e10_W_per_m_K2_s": {"300 K": 7.5, "600 K": 13, "900 K": 15}, "doping_at_that_power_factor_per_cm3": {"300 K": 2e+20, "600 K": 5e+20, "900 K": 7e+20}, "seebeck_coefficient_at_that_power_factor_microvolt_per_K": {"300 K": 154, "600 K": 176, "900 K": 190}, "gap_of_these_bands_eV": 1.86}, "ground_state": {"method": "r²SCAN", "program": "dft", "energy_above_hull_meV_per_atom": 0, "magnetic_order": "none"}, "notes_on_the_results": {"notes": ["The bands have a gap of 1.86 eV, against a gap of 1.86 eV without spin–orbit coupling.", "The sums count the calculated bands' states within 1.2 eV of the band edges, with BoltzTraP2's limit on the Fermi function's argument (fd._FD_XMAX) set to 60. For the second set, our script finds the mean squared velocity at each energy in bins of 0.005 meV, on up to eight randomly shifted k-meshes.", "BoltzTraP2 interpolated the bands from 1,317 k-points that symmetry leaves distinct, and misses further points near the edges by about 1 meV. The crystal's lattice planes lie up to 13.3 Å apart, so each k-point near a band edge was put on a line of 16 across the zone, at right angles to those planes. As a check, the sums were repeated with lines of half as many, and with a Fourier series that is smoother from one line to the next, each time with other random shifts. That changes the given tables of Seebeck coefficients and conductivities by 5% or less, with a coefficient's size taken as at least 86 μV/K and at most 500.", "The undoped values hang on the gap, and the coefficient above all on the assumption that electrons and holes have the same relaxation time. At 900 K they hold only for a perfect crystal, since a real one's defects can outnumber so few carriers. At 300 and 600 K so few carriers cross the gap that they aren't given."]}, "run_times": {"this_property": ["r²SCAN+SOC single point with band energies, 3 runs (26 atoms, 24 k-points): from 35 s (bands at 31 k-points) to 2.0 min (bands at 106 k-points) on 16 vCPUs (AMD EPYC), summing to 3.4 min.", "r²SCAN+SOC single point with band energies, 7 runs (26 atoms, 24 k-points): from 2.4 min to 5.2 min (both of those: bands at 170 k-points) on 16 vCPUs (Intel Xeon), summing to 23 min.", "BoltzTraP2, band interpolation and Boltzmann transport, 3 runs (26 atoms, 18 bands): from 21 s (665 irreducible k-points) to 28 s (1,317 irreducible k-points) on 4 vCPUs (AMD EPYC), summing to 72 s.", "Together these used 7.1 vCPU-hours."]}}